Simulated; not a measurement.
{"material": "amorphous SiO₂/largely crystalline HfO₂ with an oxide layer of 75% Sr and 25% Ga", "family": "dipole layers between amorphous silica and largely crystalline hafnia", "design": {"dopant": "Sr", "codopant": "Ga", "share": 25}, "added_cations_1e14_per_cm2": {"Ga": 1.81, "Sr": 5.44}, "method": "Learned potentials made this structure. NEP89 quenched the two films, and PET-MAD relaxed them, and then, with every mass set to 25 u, melted the middle of the stack at 5000 K, held it at 3200 K for 4.5 ps, cooled it to 1400 K in 9 ps and then to 100 K, and relaxed it. r²SCAN at 500 eV (PAW, Γ point, dipole correction) then relaxed it for up to 12 steps, towards 0.12 eV/Å. Atoms tagged 0 stayed where the potentials put them, and those tagged 2 moved as one body. The undoped stacks' and crystalline oxides' values were calculated beforehand in the DFT code, with the same PAW files. A threshold shift is the vacuum step of a blank, which is the same stack with a layer of HfO₂, less this stack's.", "check_against_measurements": "This method missed its check: for six elements, differences between mean shifts were 0.32 V off, where 0.25 was allowed and predicting no change gives 0.44. That supports a large change's direction, and not its size. The other quantities are unchecked. No measured shift was compared for Ga. Measured with Sr alone, in other stacks: the most negative of five caps of unknown dose (Kirsch et al., Applied Physics Letters, 2008), whose shifts were 0.25 to 0.6 V in size (Sivasubramani et al., VLSI Symposium 2007).", "limits": "There is no silicon channel, gate metal or fixed charge, and the layer was put at the interface by hand. The potentials have no explicit long-range electrostatics. PET-MAD's energies favour large dipoles more than r²SCAN's do, so it probably exaggerates differences between layers. The slab's free faces can set its gap. The melt's height is fixed by an assumed volume for each oxide, which the added thickness mostly repeats.", "note": "This is one small glass. Its step scatters from glass to glass by 0.6 to 1.2 V, depending on the layer, so only the mean of many is a prediction. A state's shares are as the DFT code divides it among the atoms, and another division would give other shares.", "zero_of_the_shifts": "The blank only adds HfO₂ to HfO₂, which should shift nothing, yet its vacuum step lies 0.26 ± 0.05 V from that of the stack with no layer, for an unknown cause. So the zero of these shifts is unsure by about that much, and those from the blank were mostly more negative than the measured ones.", "threshold_shift_of_all_cells_V": {"mean": -0.777, "standard_error": 0.074, "cells": 128, "mean_from_the_stack_with_no_layer": -0.512}, "r2SCAN": {"vacuum_step_hafnia_less_silica_eV": -0.646, "slab_gap_eV": 4.04, "highest_filled_state_shares": {"O": 0.94, "Si": 0.04, "Hf": 0.0, "Ga": 0.0, "Sr": 0.02}, "lowest_empty_state_shares": {"O": 0.64, "Si": 0.12, "Hf": 0.11, "Ga": 0.05, "Sr": 0.08}, "threshold_shift_V": -0.723, "largest_force_left_eV_per_angstrom": 0.114, "dopants": {"Ga": {"effective_coordination_number": 3.8, "oxygen_bond_angstrom": 1.848, "share_of_its_oxygens_on_Si": 0.43, "share_of_its_oxygens_on_Hf": 0.43}, "Sr": {"effective_coordination_number": 5.14, "oxygen_bond_angstrom": 2.514, "share_of_its_oxygens_on_Si": 0.38, "share_of_its_oxygens_on_Hf": 0.62}}, "Si_O_Si_bridges": 44, "oxygens_on_one_Si": 8, "O_O_bonds": 0}, "structure_from_the_learned_potentials": {"cell_angstrom": [10.5, 10.5, 29.0], "elements": "O O Si O O O O Si Si O O Si O O O Si O O Si Si Si O O Si O O O Si O O Si Si O O O O O Si Si O O O Si Si O O Si O O Si O O O O O O O O O Si O Si Si O O O O Si Si O O Si Hf O O O Hf Hf O O O Hf O Hf O Hf Hf O O Hf Hf O O O O Hf O O O O Hf Hf O Hf Hf O O O O O O O O O Hf Hf Hf Hf O O O O O Hf O O Hf O O O O Hf O O O Hf Hf O O O Hf O O O O Ga Sr O Ga Sr Sr O O O O Sr O Sr Sr O O", "tags": "10001011101011000110110111110011001110110101000100010101111001010000100011221212111121222222212221121212211211221112122212211111111212221122122111111111111111111", "positions_angstrom": [[8.402, 3.238, 12.539], [0.514, 7.755, 8.022], [7.578, 5.099, 6.06], [5.448, 2.96, 7.415], [9.835, 1.27, 11.4], [6.96, 9.418, 5.843], [8.206, 7.385, 14.579], [9.496, 2.102, 12.808], [2.729, 0.472, 9.499], [1.35, 4.02, 5.476], [7.832, 6.053, 12.367], [0.034, 3.964, 6.46], [1.289, 1.144, 9.786], [3.142, 0.087, 13.54], [3.249, 5.728, 5.706], [6.077, 6.374, 8.314], [7.47, 6.648, 5.487], [10.365, 9.393, 10.253], [10.294, 0.537, 10.062], [3.808, 7.034, 6.47], [4.841, 3.018, 11.097], [5.8, 1.917, 10.453], [5.039, 7.69, 5.642], [6.621, 9.83, 11.626], [1.472, 7.562, 11.342], [7.877, 2.652, 9.223], [7.552, 0.201, 10.651], [4.505, 5.45, 12.774], [6.71, 7.757, 7.747], [0.316, 5.029, 7.652], [7.06, 1.345, 9.509], [3.917, 0.546, 12.262], [4.504, 6.445, 7.844], [2.979, 3.756, 7.547], [0.388, 2.63, 13.418], [3.396, 10.405, 10.856], [9.976, 6.611, 9.919], [4.164, 3.02, 8.372], [10.454, 7.919, 10.904], [7.314, 8.853, 12.797], [4.05, 3.232, 5.224], [1.891, 5.807, 9.483], [5.555, 2.891, 5.808], [8.291, 7.423, 12.965], [9.461, 0.794, 8.654], [3.743, 1.508, 8.78], [9.966, 0.881, 7.125], [5.96, 8.745, 10.623], [0.534, 10.145, 6.812], [2.902, 4.169, 5.956], [2.411, 9.718, 8.552], [6.19, 6.238, 9.915], [6.595, 4.036, 5.296], [5.39, 4.21, 12.101], [0.008, 2.388, 6.848], [5.501, 0.119, 12.473], [5.241, 6.839, 12.363], [3.021, 5.484, 12.012], [3.82, 7.325, 10.282], [0.559, 6.25, 8.663], [9.084, 4.483, 5.895], [5.325, 7.315, 10.828], [1.488, 8.949, 7.466], [4.293, 3.834, 9.784], [8.576, 0.774, 6.315], [6.12, 1.372, 5.633], [6.996, 5.216, 7.596], [7.029, 0.372, 6.569], [2.549, 6.498, 10.795], [2.605, 8.134, 6.58], [6.599, 0.377, 8.194], [6.583, 7.89, 6.123], [1.214, 2.001, 17.307], [2.368, 1.888, 15.743], [6.485, 5.52, 23.768], [1.566, 0.272, 21.962], [3.978, 3.75, 19.637], [2.677, 9.019, 22.244], [0.549, 3.932, 16.825], [9.343, 3.771, 21.764], [6.342, 5.417, 16.365], [1.525, 5.213, 17.924], [8.041, 2.085, 20.138], [9.477, 3.668, 19.691], [4.043, 2.022, 23.733], [1.702, 8.908, 17.789], [0.09, 0.269, 23.35], [4.096, 0.273, 21.768], [9.291, 2.022, 23.724], [2.68, 2.022, 22.253], [7.927, 5.52, 22.24], [9.29, 5.525, 23.72], [6.486, 9.015, 23.769], [3.256, 1.99, 20.243], [1.234, 2.02, 23.776], [5.341, 0.267, 23.353], [4.093, 3.769, 21.769], [2.714, 8.979, 20.077], [0.046, 9.279, 19.045], [6.812, 3.768, 21.962], [4.64, 6.491, 16.343], [5.34, 7.267, 23.347], [8.135, 0.513, 18.132], [5.341, 3.768, 23.354], [7.928, 2.019, 22.246], [8.096, 5.475, 20.135], [2.599, 3.488, 18.278], [1.563, 3.77, 21.963], [8.368, 7.042, 18.042], [5.272, 9.129, 19.792], [9.34, 7.269, 21.757], [6.813, 0.269, 21.959], [3.123, 5.587, 19.952], [9.67, 7.949, 12.301], [6.95, 2.135, 18.088], [0.088, 3.77, 23.352], [4.141, 7.528, 19.642], [2.677, 5.522, 22.247], [1.232, 5.523, 23.77], [9.344, 0.274, 21.762], [5.781, 3.781, 18.828], [4.091, 7.268, 21.763], [6.485, 2.016, 23.773], [3.935, 0.197, 19.575], [0.071, 1.993, 19.247], [0.162, 5.273, 19.576], [9.368, 0.283, 19.639], [5.282, 0.958, 18.265], [1.742, 9.282, 15.946], [0.75, 7.115, 18.068], [7.234, 2.316, 16.115], [0.088, 7.27, 23.344], [5.46, 6.593, 18.411], [1.56, 7.27, 21.952], [4.043, 9.018, 23.719], [7.927, 9.019, 22.239], [7.145, 5.44, 18.246], [10.183, 1.082, 16.402], [6.811, 7.269, 21.951], [1.234, 9.017, 23.769], [9.669, 7.308, 19.49], [9.292, 9.021, 23.714], [4.041, 5.523, 23.724], [3.541, 8.006, 17.721], [8.332, 3.789, 18.057], [6.909, 8.673, 14.786], [8.221, 4.543, 10.547], [7.272, 10.073, 15.794], [8.471, 0.993, 15.652], [3.956, 0.019, 15.833], [6.866, 9.01, 18.039], [5.29, 8.167, 15.458], [8.921, 0.939, 13.838], [3.808, 2.195, 12.044], [4.44, 5.3, 14.347], [2.019, 3.913, 14.595], [2.465, 0.355, 18.137], [7.298, 4.38, 14.372], [0.865, 0.245, 14.308], [2.841, 5.66, 16.475], [8.309, 8.976, 20.131]]}, "structure_after_r2SCAN": {"cell_angstrom": [10.5, 10.5, 29.0], "elements": "O O Si O O O O Si Si O O Si O O O Si O O Si Si Si O O Si O O O Si O O Si Si O O O O O Si Si O O O Si Si O O Si O O Si O O O O O O O O O Si O Si Si O O O O Si Si O O Si Hf O O O Hf Hf O O O Hf O Hf O Hf Hf O O Hf Hf O O O O Hf O O O O Hf Hf O Hf Hf O O O O O O O O O Hf Hf Hf Hf O O O O O Hf O O Hf O O O O Hf O O O Hf Hf O O O Hf O O O O Ga Sr O Ga Sr Sr O O O O Sr O Sr Sr O O", "tags": "10001011101011000110110111110011001110110101000100010101111001010000100011221212111121222222212221121212211211221112122212211111111212221122122111111111111111111", "positions_angstrom": [[8.358, 3.24, 12.487], [0.514, 7.755, 8.022], [7.578, 5.099, 6.06], [5.448, 2.96, 7.415], [9.824, 1.293, 11.372], [6.96, 9.418, 5.843], [8.159, 7.329, 14.519], [9.47, 2.128, 12.775], [2.733, 0.47, 9.498], [1.35, 4.02, 5.476], [7.807, 6.075, 12.256], [0.034, 3.964, 6.46], [1.292, 1.136, 9.784], [3.169, 0.091, 13.511], [3.249, 5.728, 5.706], [6.077, 6.374, 8.314], [7.47, 6.648, 5.487], [10.345, 9.397, 10.259], [10.292, 0.538, 10.059], [3.808, 7.034, 6.47], [4.862, 3.043, 11.082], [5.852, 1.977, 10.432], [5.039, 7.69, 5.642], [6.651, 9.84, 11.59], [1.49, 7.599, 11.297], [7.896, 2.659, 9.138], [7.572, 0.221, 10.618], [4.483, 5.481, 12.744], [6.71, 7.757, 7.747], [0.316, 5.029, 7.652], [7.081, 1.363, 9.482], [3.944, 0.55, 12.237], [4.504, 6.445, 7.844], [2.979, 3.756, 7.547], [0.363, 2.678, 13.352], [3.413, 10.399, 10.84], [9.985, 6.612, 9.915], [4.164, 3.02, 8.372], [10.458, 7.921, 10.898], [7.346, 8.861, 12.748], [4.05, 3.232, 5.224], [1.907, 5.825, 9.454], [5.555, 2.891, 5.808], [8.283, 7.41, 12.91], [9.461, 0.794, 8.654], [3.743, 1.508, 8.78], [9.966, 0.881, 7.125], [5.991, 8.755, 10.589], [0.534, 10.145, 6.812], [2.902, 4.169, 5.956], [2.411, 9.718, 8.552], [6.186, 6.239, 9.909], [6.595, 4.036, 5.296], [5.379, 4.241, 12.091], [0.008, 2.388, 6.848], [5.53, 0.136, 12.426], [5.228, 6.871, 12.352], [3.019, 5.508, 11.959], [3.84, 7.359, 10.255], [0.559, 6.25, 8.663], [9.084, 4.483, 5.895], [5.34, 7.335, 10.814], [1.488, 8.949, 7.466], [4.296, 3.846, 9.772], [8.576, 0.774, 6.315], [6.12, 1.372, 5.633], [6.996, 5.216, 7.596], [7.029, 0.372, 6.569], [2.566, 6.532, 10.755], [2.605, 8.134, 6.58], [6.599, 0.377, 8.194], [6.583, 7.89, 6.123], [1.158, 1.981, 17.237], [2.315, 1.88, 15.671], [6.397, 5.485, 23.668], [1.478, 0.237, 21.862], [3.894, 3.717, 19.544], [2.589, 8.984, 22.144], [0.483, 3.917, 16.747], [9.255, 3.736, 21.663], [6.276, 5.41, 16.274], [1.449, 5.185, 17.873], [7.946, 2.052, 20.031], [9.376, 3.642, 19.592], [3.955, 1.987, 23.632], [1.616, 8.873, 17.678], [0.003, 0.234, 23.249], [4.008, 0.238, 21.668], [9.204, 1.987, 23.623], [2.592, 1.987, 22.152], [7.839, 5.485, 22.14], [9.202, 5.49, 23.619], [6.399, 8.98, 23.668], [3.177, 1.955, 20.141], [1.146, 1.985, 23.676], [5.254, 0.232, 23.253], [4.006, 3.734, 21.668], [2.624, 8.947, 19.969], [-0.04, 9.259, 18.929], [6.724, 3.733, 21.861], [4.568, 6.481, 16.282], [5.252, 7.232, 23.246], [8.068, 0.489, 18.023], [5.253, 3.733, 23.254], [7.841, 1.984, 22.146], [7.996, 5.433, 20.034], [2.513, 3.439, 18.201], [1.475, 3.735, 21.862], [8.285, 7.015, 17.944], [5.179, 9.085, 19.715], [9.253, 7.234, 21.657], [6.725, 0.234, 21.858], [3.023, 5.551, 19.839], [9.702, 7.91, 12.308], [6.863, 2.101, 17.989], [0.0, 3.735, 23.251], [4.047, 7.495, 19.551], [2.589, 5.487, 22.146], [1.145, 5.488, 23.67], [9.257, 0.239, 21.661], [5.682, 3.74, 18.708], [4.003, 7.232, 21.662], [6.398, 1.981, 23.672], [3.848, 0.161, 19.483], [-0.016, 1.971, 19.156], [0.067, 5.24, 19.488], [9.294, 0.258, 19.536], [5.205, 0.896, 18.159], [1.676, 9.253, 15.841], [0.66, 7.085, 17.964], [7.15, 2.275, 16.019], [0.0, 7.234, 23.243], [5.38, 6.561, 18.34], [1.472, 7.235, 21.851], [3.955, 8.983, 23.618], [7.839, 8.984, 22.138], [7.059, 5.409, 18.15], [10.138, 1.051, 16.324], [6.723, 7.234, 21.851], [1.147, 8.982, 23.668], [9.579, 7.291, 19.382], [9.204, 8.986, 23.614], [3.954, 5.488, 23.624], [3.47, 7.987, 17.619], [8.237, 3.756, 17.952], [6.87, 8.623, 14.734], [8.224, 4.524, 10.501], [7.239, 10.038, 15.706], [8.424, 0.963, 15.597], [3.919, 0.012, 15.809], [6.776, 8.99, 17.968], [5.247, 8.152, 15.406], [8.902, 0.957, 13.786], [3.836, 2.195, 12.007], [4.376, 5.323, 14.309], [1.964, 3.949, 14.57], [2.388, 0.321, 18.039], [7.227, 4.343, 14.32], [0.867, 0.274, 14.223], [2.792, 5.622, 16.447], [8.23, 8.949, 20.023]]}, "run_times": ["melt and quench of 2 cells with the learned potential PET-MAD, 64 runs (161 atoms): 2,079 to 7,228 s each on 4 vCPUs (AMD EPYC, Intel Xeon).", "r²SCAN relaxation, 128 runs (161 atoms): 100 to 903 s each on 16 vCPUs (AMD EPYC, Intel Xeon).", "HSE06 single point, 4 runs (161 atoms): 386 to 603 s each on 16 vCPUs (AMD EPYC)."]}